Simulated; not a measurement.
{"material": "LaPt₅ on GaN(0001)", "family": "contacts to nitride semiconductors", "design": {"semiconductor": "GaN", "face": "(0001)", "contact": "LaPt5"}, "name": "LaPt₅ on GaN(0001)", "semiconductor": "GaN", "semiconductor_face": "(0001)", "contact": "LaPt5", "contact_structure": "relaxed from COD 1523073", "contact_space_group": "P6/mmm", "spin": "none, so any magnetic order is left out", "terminating_element": null, "segregated_element": null, "method": "Periodic cells of alternating semiconductor and contact, each with two interfaces and its own orientation of the contact, which takes the strain. The learned potential PET-MAD chose each cell's endings and arrangement. Our DFT code then relaxed all but the semiconductor's middle in r²SCAN (PAW, 480 eV). A barrier joins r²SCAN's Fermi level to the bulk's HSE06 band edges through the electrostatic potential in that middle, with spin–orbit coupling in the valence edge. It is the named face's, and the interface energy is the mean of that face's and the opposite one's. The interface energy is against the bulk semiconductor and the strained contact, whose strain energy is the learned potential's, at the chemical potentials given, and against the pure element for any added atoms. A relaxation has settled once its forces are under 0.12 eV/Å and the next step promises under 0.03 eV, or once they are under 0.35 eV/Å and two steps have gained under 0.03 eV.", "check_against_measurements": {"summary": "This method failed its comparison with measurements on such contacts. Against published electron barriers of 13 contacts on GaN and AlN, it was 1.16 eV off (root mean square), though studies of n-type and p-type layers differ by more than that among themselves. Within one study, the difference between two contacts was 1.00 eV off, which is worse than the 0.42 eV of predicting none. AlGaN₂, BN, most compounds and interface energies are unchecked. That comparison came before the search was made to favour stoichiometric faces, and a rerun of most of its cases was still worse than predicting none. The calculated gaps of GaN and AlN are 3.15 and 5.61 eV, against a measured 3.43 (Liu et al., MRS Proceedings) and 6.02 (Physical Review B 82, 075208, 2010). So these values are this method's, and aren't known to be a real contact's.", "properties": {}}, "notes": ["with one cell, the barrier is that of the arrangement found, and another search could give a different one", "on this polar face the barrier is rough, as the potential's slope in the semiconductor's middle is followed in a straight line to the face", "every interface is clean and at 0 K; the search lets the outer 3 to 4 Å of each crystal mix, which for a reactive metal can take up most or all of the contact, as that may be only 11 Å thick", "the search is short and can miss the lowest arrangement, and the barriers have no image lowering or band bending", "the k-mesh is shifted to leave out the zone's centre, so states at a band's very edge aren't sampled; a negative barrier means that the Fermi level lies in the band, and its size is rough", "VASP supplied the band edges' small steps from the k-mesh to the true extrema, and the spin–orbit shift", "the search could add or remove outer atoms, so the element that meets the contact needn't be the one that usually ends this face"], "electron_barrier_eV": 1.27, "hole_barrier_eV": 1.88, "hse06_band_gap_eV": 3.15, "interface_energy_J_per_m2": 0.57, "values_are": "means over the cells", "cells_without_a_result": 0, "barrier_standard_error_eV": 0.27, "barrier_standard_error_is": "from the 0.27 eV by which such a contact's cells usually scatter", "chemical_potentials_against_the_elements_eV": {"Ga": -0.65, "N": -0.65, "La": -2.51, "Pt": -0.5}, "cells": [{"contact_face": "(0001)", "contact_strains_percent": [1.8, 1.8], "area_angstrom2": 26.4, "formula": "Ga31La4N28Pt20", "electron_barrier_eV": 1.27, "hole_barrier_eV": 1.88, "interface_energy_J_per_m2": 0.57, "rough_electron_barrier_at_the_opposite_face_eV": 1.42, "k_mesh": [6, 6, 1], "largest_force_eV_per_angstrom": 0.081, "relaxation_settled": true, "thickest_mixed_layer_angstrom": 0.0, "contact_atoms": 24, "contact_atoms_over_3.6_angstrom_from_the_semiconductors": 17, "structure_from_the_learned_potential": {"lattice_angstrom": [[0.0, 5.523, 0.0], [-4.783, -2.761, 0.0], [-0.03, -1.85, 43.133]], "species": ["Pt", "Pt", "Pt", "La", "Pt", "Pt", "N", "Ga", "Ga", "Ga", "N", "N", "N", "Ga", "Ga", "Ga", "N", "N", "N", "Ga", "Ga", "Ga", "N", "N", "N", "Ga", "Ga", "Ga", "N", "N", "N", "Ga", "Ga", "Ga", "N", "N", "N", "Ga", "Ga", "Ga", "N", "N", "N", "Ga", "Ga", "Ga", "N", "N", "N", "Ga", "Ga", "Ga", "N", "N", "N", "Ga", "Ga", "Ga", "N", "N", "N", "Ga", "Ga", "Ga", "Ga", "Pt", "Pt", "Pt", "Pt", "Pt", "La", "Pt", "Pt", "Pt", "La", "Pt", "Pt", "Pt", "Pt", "Pt", "La", "Pt", "Pt"], "cartesian_positions_angstrom": [[-0.79, 3.223, -16.726], [-0.792, 0.463, -16.724], [-3.182, -0.924, -16.725], [-3.183, 1.843, -15.241], [-1.591, -0.919, -14.35], [-4.777, -0.92, -14.35], [-3.186, 1.841, -12.935], [-0.023, 0.016, -12.623], [-1.565, 2.776, -12.625], [-3.185, -0.03, -12.623], [-3.184, -0.047, -10.676], [-0.036, 0.024, -10.675], [-1.55, 2.785, -10.677], [-3.184, 1.841, -10.13], [0.004, 1.842, -10.016], [-1.589, -0.92, -10.016], [-3.186, 1.841, -8.142], [-1.591, 4.603, -8.08], [-4.78, -0.92, -8.08], [-1.602, 2.756, -7.458], [-3.186, 0.013, -7.458], [-4.769, 2.756, -7.458], [-3.186, 0.005, -5.508], [0.004, -0.002, -5.508], [-1.596, 2.758, -5.508], [0.002, 1.841, -4.87], [-1.593, -0.921, -4.87], [-3.187, 1.842, -4.863], [0.0, 1.841, -2.917], [-1.594, -0.92, -2.917], [-3.188, 1.841, -2.917], [-3.188, 0.0, -2.277], [0.0, 0.0, -2.277], [-1.594, 2.761, -2.277], [-3.188, 0.0, -0.32], [0.0, 0.0, -0.32], [-1.594, 2.761, -0.32], [0.0, 1.841, 0.32], [-1.594, -0.92, 0.32], [-3.188, 1.841, 0.32], [0.0, 1.841, 2.277], [-1.594, -0.92, 2.277], [-3.188, 1.841, 2.277], [-3.188, 0.0, 2.917], [0.0, 0.0, 2.917], [-1.594, 2.761, 2.917], [-3.189, 0.0, 4.868], [-0.002, -0.001, 4.879], [-1.595, 2.76, 4.879], [0.006, 1.844, 5.505], [-1.601, -0.918, 5.505], [-3.189, 1.834, 5.505], [-1.609, 4.609, 7.468], [-3.191, 1.826, 7.468], [0.011, 1.848, 7.468], [-3.19, 0.0, 8.139], [-1.597, 2.761, 8.064], [-0.002, 0.0, 8.064], [-1.599, 2.761, 10.002], [-0.004, -0.001, 10.002], [-3.193, -0.002, 10.188], [-0.081, 1.796, 10.716], [-3.192, 1.928, 10.718], [-1.521, 4.558, 10.717], [-3.195, -0.008, 12.717], [-3.202, 2.412, 13.198], [-1.099, 4.305, 13.196], [-0.513, 1.548, 13.196], [-0.018, -0.006, 15.447], [-1.614, 2.757, 15.448], [-3.216, -0.001, 15.785], [-0.836, 1.362, 17.651], [-0.799, 4.126, 17.651], [-3.208, 2.77, 17.652], [-3.215, -0.001, 19.884], [-0.02, -0.004, 19.836], [-1.616, 2.759, 19.836], [-0.821, 1.371, 22.02], [-0.817, 4.134, 22.021], [-3.21, 2.75, 22.02], [-3.215, -0.002, 24.022], [-0.021, -0.006, 24.211], [-1.617, 2.758, 24.211]]}, "structure_relaxed_in_r2scan": {"lattice_angstrom": [[0.0, 5.523, 0.0], [-4.783, -2.761, 0.0], [-0.008, -1.853, 43.112]], "species": ["Pt", "Pt", "Pt", "La", "Pt", "Pt", "N", "Ga", "Ga", "Ga", "N", "N", "N", "Ga", "Ga", "Ga", "N", "N", "N", "Ga", "Ga", "Ga", "N", "N", "N", "Ga", "Ga", "Ga", "N", "N", "N", "Ga", "Ga", "Ga", "N", "N", "N", "Ga", "Ga", "Ga", "N", "N", "N", "Ga", "Ga", "Ga", "N", "N", "N", "Ga", "Ga", "Ga", "N", "N", "N", "Ga", "Ga", "Ga", "N", "N", "N", "Ga", "Ga", "Ga", "Ga", "Pt", "Pt", "Pt", "Pt", "Pt", "La", "Pt", "Pt", "Pt", "La", "Pt", "Pt", "Pt", "Pt", "Pt", "La", "Pt", "Pt"], "cartesian_positions_angstrom": [[-0.803, 3.221, -16.721], [-0.791, 0.458, -16.716], [-3.19, -0.913, -16.721], [-3.186, 1.841, -15.242], [-1.592, -0.922, -14.346], [-4.78, -0.92, -14.346], [-3.187, 1.841, -12.932], [-0.036, 0.022, -12.632], [-1.555, 2.784, -12.632], [-3.188, -0.044, -12.632], [-3.187, -0.042, -10.676], [-0.035, 0.021, -10.676], [-1.557, 2.782, -10.676], [-3.187, 1.841, -10.127], [0.002, 1.841, -10.017], [-1.593, -0.92, -10.017], [-3.187, 1.841, -8.135], [-1.593, 4.602, -8.074], [-4.781, -0.92, -8.074], [-1.603, 2.756, -7.461], [-3.187, 0.011, -7.461], [-4.772, 2.756, -7.461], [-3.188, 0.004, -5.505], [0.004, -0.002, -5.505], [-1.597, 2.759, -5.505], [0.001, 1.841, -4.873], [-1.594, -0.92, -4.873], [-3.188, 1.841, -4.866], [0.0, 1.841, -2.917], [-1.594, -0.92, -2.917], [-3.188, 1.841, -2.917], [-3.188, 0.0, -2.277], [0.0, 0.0, -2.277], [-1.594, 2.761, -2.277], [-3.188, 0.0, -0.32], [0.0, 0.0, -0.32], [-1.594, 2.761, -0.32], [0.0, 1.841, 0.32], [-1.594, -0.92, 0.32], [-3.188, 1.841, 0.32], [0.0, 1.841, 2.277], [-1.594, -0.92, 2.277], [-3.188, 1.841, 2.277], [-3.188, 0.0, 2.917], [0.0, 0.0, 2.917], [-1.594, 2.761, 2.917], [-3.191, 0.0, 4.863], [-0.003, 0.0, 4.874], [-1.597, 2.762, 4.874], [0.003, 1.844, 5.509], [-1.603, -0.917, 5.509], [-3.192, 1.834, 5.509], [-1.612, 4.61, 7.462], [-3.194, 1.828, 7.462], [0.006, 1.848, 7.462], [-3.195, 0.001, 8.147], [-1.6, 2.762, 8.078], [-0.006, 0.001, 8.078], [-1.603, 2.762, 10.009], [-0.009, 0.001, 10.009], [-3.198, 0.001, 10.155], [-0.077, 1.802, 10.736], [-3.197, 1.92, 10.737], [-1.537, 4.565, 10.735], [-3.205, 0.001, 12.802], [-3.197, 2.426, 13.208], [-1.106, 4.31, 13.203], [-0.518, 1.541, 13.207], [-0.015, -0.019, 15.45], [-1.595, 2.764, 15.45], [-3.196, -0.01, 15.822], [-0.796, 1.379, 17.659], [-0.819, 4.14, 17.67], [-3.199, 2.74, 17.658], [-3.201, -0.007, 19.867], [-0.008, -0.003, 19.832], [-1.609, 2.747, 19.832], [-0.816, 1.364, 22.001], [-0.796, 4.126, 21.996], [-3.197, 2.763, 22.001], [-3.201, -0.008, 23.998], [-0.013, -0.012, 24.19], [-1.604, 2.754, 24.19]]}}], "notes_on_the_results": {"known_limit": "This design's search didn't favour stoichiometric faces.", "notes": ["the chemical potentials given are in the middle of the range that the two crystals allow; the search could add or remove atoms at those, as if from a reservoir, and the interface energy includes what that gained; had the two crystals been their only source, with pure elements left over, the same cells would give about 1.2 J/m², or less if those elements reacted in turn"]}, "run_times": ["structure search with the learned potential PET-MAD (83 atoms): 418 s on 16 vCPUs (AMD EPYC).", "r²SCAN relaxation in our DFT code (83 atoms): 192 s on 16 vCPUs (AMD EPYC).", "r²SCAN single point in our DFT code (83 atoms): 516 s on 16 vCPUs (Intel Xeon)."]}